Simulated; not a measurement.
{"formula": "In0.733La0.267Te", "space_group": "Fm-3m", "property": "random alloy", "of": {"alloy": "In1-xLaxTe", "x": 0.267}, "method": {"name": "r²SCAN+rVV10 on a special quasirandom cell of 60 atoms, at 0 K and without the entropy of mixing", "program": "The DFT code, and icet 4.0 for the arrangement", "known_error": "We have no test on such alloys, and in our tests on eight alloys of two metals, the mixing energy missed the measured or fitted one by 17 meV per atom on average, and by 48 in Cu–Au."}, "notes": ["Neither end member was found to have moments, and the cell was calculated without spin.", "The distances are means over each shared site's 6 nearest atoms.", "The formation energy is relative to fcc In, double hcp La and trigonal Te."], "caution": "Some of these results are doubtful; see the notes after them.", "structure": {"cell": {"a": 6.421}, "sites": [[{"In": 0.733, "La": 0.267}, "4a", 0, 0, 0], ["Te", "4b", 0.5, 0.5, 0.5]], "relaxed_in": "r²SCAN+rVV10", "starting_structure": "one between the relaxed InTe and LaTe, both begun in the structure of InTe, which is a measured one from the Crystallography Open Database"}, "values": {"mixing_energy_meV_per_atom": -6.7, "interaction_parameter_eV_per_shared_site": -0.069, "formation_energy_eV_per_atom": -0.784, "density_g_per_cm3": 6.25, "volume_Å3_per_atom": 33.08, "volume_above_vegards_law_percent": 7.8, "mean_nearest_neighbour_distances_Å": {"In–Te": 3.21, "La–Te": 3.21}}, "ground_state": {"method": "r²SCAN+rVV10", "program": "dft", "energy_above_hull_meV_per_atom": 129}, "notes_on_the_results": {"notes": ["By a learned potential, LaTe would distort in this structure and gain 3 meV per atom. Its energy and volume leave that out, while the alloy's cell was free to distort, so the mixing energy may be too low, and the departure from Vegard's law may be the distortion's.", "Among measured and predicted phases the hull is of LaInTe2 (Amm2) and InTe (R3m), and lies 136 meV per atom below the end members in this structure, from which the mixing energy is taken.", "The mixing energy takes the end members on their usual meshes, and would be −5.4 meV per atom with them on the cell's own k-points. In our tests on small cells of metals, the k-points left errors of up to 4 meV per atom in the mixing energy.", "The structure is the supercell's average, in InTe's symmetry, and the atoms lie up to 0.25 Å from its sites. A learned potential took the relaxation's first steps, and DFT finished it."]}, "run_times": {"this_property": ["r²SCAN+rVV10 single point, 3 runs (2 atoms): from 7 s (1,024 k-points, light settings) to 9 s (5×5×5 k-mesh, spin-polarised) on 4 vCPUs (Intel Xeon), summing to 24 s.", "r²SCAN+rVV10 relaxation, 3 runs (2 atoms): from 10 s (12×12×12 k-mesh, spin-polarised, 5 steps) to 20 s (15×15×15 k-mesh, 4 steps) on 4 vCPUs, summing to 43 s.", "r²SCAN+rVV10 single point with band energies (2 atoms, 9×9×9 k-mesh, bands at 132 k-points): 8 s on 4 vCPUs (Intel Xeon).", "r²SCAN+rVV10 single point with density of states (2 atoms, 13×13×13 k-mesh): 8 s on 4 vCPUs (Intel Xeon).", "r²SCAN+rVV10+SOC single point with density of states (2 atoms, 13×13×13 k-mesh): 17 s on 4 vCPUs (Intel Xeon).", "The learned potential PET-MAD, first guess at the structure, which DFT may not use (2 atoms): 10 s on 4 vCPUs (AMD EPYC).", "r²SCAN+rVV10 single point, 10 runs: from 5 s (2 atoms, 9×9×9 k-mesh, light settings) to 29 s (2 atoms, 1,800 k-points) on 4 vCPUs, summing to 1.7 min.", "r²SCAN+rVV10 single point, 2 runs: 14 s (2 atoms, 1,800 k-points) and 5.0 min (60 atoms, 60 k-points) on 16 vCPUs (Intel Xeon).", "r²SCAN+rVV10 relaxation, 6 runs (2 atoms): from 9 s (8×8×8 k-mesh, 2 steps) to 24 s (7×7×7 k-mesh, spin-polarised, 7 steps) on 4 vCPUs (Intel Xeon), summing to 96 s.", "r²SCAN+rVV10 relaxation (60 atoms, 3×3×3 k-mesh, 5 steps): 8.0 min on 16 vCPUs (Intel Xeon).", "r²SCAN+rVV10 single point with band energies (2 atoms, 9×9×9 k-mesh, bands at 132 k-points): 11 s on 4 vCPUs (Intel Xeon).", "The learned potential PET-MAD, relaxations of the shaken end members, with the choice of their supercell (60 atoms): 57 s on 4 vCPUs (AMD EPYC).", "icet and the learned potential PET-MAD, search for a special quasirandom structure, and its relaxation to start DFT from (60 atoms): 41 s on 4 vCPUs (AMD EPYC).", "Together these used 4.0 vCPU-hours.", "Of these, the runs added for a random alloy's supercell (methods run: r²SCAN+rVV10, a learned potential) used 4.0 vCPU-hours.", "A calculation may also rest on runs that weren't added for it.", "Its runs, timed or not, include those on its pure end members."]}}